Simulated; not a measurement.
{"formula": "RbK2TlCl4", "space_group": "P2/m", "property": "spin–orbit splittings at the band edges", "method": {"name": "r²SCAN with spin–orbit coupling", "program": "dft", "known_error": "In our tests on 11 semiconductors with no atom heavier than tellurium, r²SCAN's split-off energies were typically 5% under the measured ones (in Carrier and Wei, arXiv:cond-mat/0403409), while its gaps are usually too narrow, and its spin splittings have had only one test against measurement (Sakano et al., arXiv:1205.3005)."}, "notes": ["The bands, and so the gap, were made self-consistent with spin–orbit coupling, with no atom moved.", "The crystal has an inversion, which with time reversal keeps every level twofold, so no band's spins are split.", "The ground state's gap with the coupling is from another run, whose band edges were sought in another way.", "Coordinates of k are in the reciprocal axes of the conventional cell.", "The remaining notes are on the crystal's structure and ground state.", "Without spin–orbit coupling, the gap in r²SCAN+rVV10 of a halide of Tl or Pb is typically about 10% too narrow.", "With spin–orbit coupling a gap in r²SCAN+rVV10 is usually too narrow, so it needn't be nearer the real one than the gap without."], "structure": {"cell": {"a": 7.736, "b": 4.471, "c": 7.815, "beta": 109.26}, "sites": [["Rb", "1a", 0, 0, 0], ["K", "1f", 0, 0.5, 0.5], ["K", "1g", 0.5, 0, 0.5], ["Tl", "1e", 0.5, 0.5, 0], ["Cl", "2m", 0.2483, 0, 0.7388], ["Cl", "2n", 0.2565, 0.5, 0.2623]], "relaxed_in": "r²SCAN+rVV10", "starting_structure": "a calculated one from the Alexandria database"}, "values": {"r²SCAN_gap_without_the_coupling_eV": 4.57, "r²SCAN_gap_with_the_coupling_eV": 4.29, "valence_top_at": "zone-boundary point k = (0, 0, 0.5)", "conduction_bottom_at": "zone-boundary point k = (0.5, 0, 0)", "valence_spin_splitting_meV": 0, "valence_spin_splitting_coefficient_α_eV_Å": 0, "conduction_spin_splitting_meV": 0, "conduction_spin_splitting_coefficient_α_eV_Å": 0}, "ground_state": {"method": "r²SCAN+rVV10", "program": "dft", "energy_above_hull_meV_per_atom": 12, "magnetic_order": "none"}, "notes_on_the_results": {"notes": ["Without the coupling, neither edge is a threefold level that lies clear of the other bands, so no split-off energy is given."]}, "run_times": {"this_property": ["r²SCAN single point, 2 runs (8 atoms): 5 s (36 k-points) and 8 s (144 k-points) on 4 vCPUs (AMD EPYC).", "r²SCAN single point with band energies, 2 runs (8 atoms, 36 k-points): 6 s (bands at 21 k-points) and 8 s (bands at 96 k-points) on 4 vCPUs (AMD EPYC).", "r²SCAN+SOC single point with band energies (8 atoms, 36 k-points, with a search for the band edges over many further k-points): 7 s on 16 vCPUs (AMD EPYC).", "Together these used 3.7 vCPU-minutes."]}}